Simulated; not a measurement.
{"formula": "Sc3Ru3AsP2", "space_group": "P-62m", "property": "orbital make-up of the electronic states", "method": {"name": "r²SCAN, with Löwdin's projections of the states", "program": "our DFT code", "known_error": "In our tests on 61 crystals, our DFT code and VASP agreed within 0.05 eV on a centre and 1 point on a share nine times in ten, but another choice of orbitals often changes a share by 10 to 60% of itself, and typically moves a centre by 0.1 eV, or by 0.3 for an early metal's d and 0.7 for a metal's p."}, "notes": ["Our DFT code projects the states on free atoms' orbitals, made orthogonal by Löwdin's method, and our own script averages over energy, so counts and shares are approximate.", "A shell's centre is the mean energy of the middle 80% of its filled states, over all its element's atoms, and its marks are the means around their 10% and 90% points. Its count includes its share of the bonds, so a formally empty shell has one too.", "Energies are from the Fermi level, and states are counted down to −12 eV, or −17 for Sc 3d, As 4s, As 4p and P 3p. A shell may have gaps between its marks, so its centre is a mean and needn't be a level. Weight in a distant band can pull a mark far out, and the centre too.", "Densities of states are of both spins, and are converged to about 5%, except beside narrow peaks and in dips. Those at the Fermi level are averaged over about 0.1 eV, so beside a steep edge they take in its tail.", "The rest of the states lies in shells that aren't named, such as most elements' outer s, or in no orbital, as between the atoms. Most metals' empty p shells aren't projected on, so their neighbours' counts and shares take in part of that weight.", "The d shell of Sc is wide enough to take in part of the neighbours' states, so its weight in the filled states and at the Fermi level can be too high."], "values": {"filled_shells": {"Sc 3d": {"electrons_per_atom": 1.9, "centre_eV": -2.81, "lower_mark_eV": -7.4, "upper_mark_eV": -0.8}, "Ru 4d": {"electrons_per_atom": 7.4, "centre_eV": -2.62, "lower_mark_eV": -5.4, "upper_mark_eV": -0.9}, "As 4s": {"electrons_per_atom": 1.5, "centre_eV": -12.89, "lower_mark_eV": -13.3, "upper_mark_eV": -8.8}, "As 4p": {"electrons_per_atom": 3.4, "centre_eV": -5.32, "lower_mark_eV": -6.6, "upper_mark_eV": -2.4}, "P 3p": {"electrons_per_atom": 3.9, "centre_eV": -4.34, "lower_mark_eV": -6.0, "upper_mark_eV": -1.7}}, "states_at_the_fermi_level_per_eV_per_atom": 0.33, "mean_states_per_eV_per_atom_in_ranges_from_the_fermi_level": {"−1.5 to 0 eV": 0.6, "−0.3 to 0 eV": 0.29, "0 to 0.3 eV": 0.38, "0 to 1.5 eV": 0.53}, "shares_at_the_fermi_level_percent": {"Ru 4d": 44, "Sc 3d": 38, "As 4p": 6, "P 3p": 3, "As 4s": 1, "the rest": 8}, "states_at_the_fermi_level_per_eV_per_atom_of_its_element": {"Sc 3d": 0.37, "Ru 4d": 0.43, "As 4s": 0.029, "As 4p": 0.19, "P 3p": 0.049}}, "structure": {"cell": {"a": 6.546, "c": 3.726}, "sites": [["Sc", "3f", 0.4165, 0, 0], ["Ru", "3g", 0.7497, 0, 0.5], ["As", "1a", 0, 0, 0], ["P", "2d", "1/3", "2/3", 0.5]], "relaxed_in": "r²SCAN", "starting_structure": "a calculated one from the Open Quantum Materials Database"}, "ground_state": {"method": "r²SCAN", "program": "our DFT code", "energy_above_hull_meV_per_atom": 53, "magnetic_order": "none"}, "notes_on_the_results": {"notes": ["Within 1.5 eV of the Fermi level the density of states, per eV and atom and averaged over about 0.1 eV, is highest (1.13) at the lower end of that range. Within 1.5 eV of the Fermi level it is lowest (0.28) at −0.20 eV."]}, "run_times": {"this_property": ["Our DFT code, r²SCAN single point with density of states (9 atoms, 360 k-points, 2,592-point k-mesh for the density of states): 21 s on 16 vCPUs (AMD EPYC)."]}}